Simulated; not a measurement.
{"formula": "SrMgCu2Ge2", "space_group": "P-3m1", "property": "electric field gradients and quadrupole couplings", "method": {"name": "r²SCAN", "program": "dft", "known_error": "In our tests on 74 crystals, 83 quadrupole couplings of various elements lay typically 10% from the measured ones, and within 25% four times in five, though small ones can be far off."}, "notes": ["The gradients are for atoms at rest. Vzz is the tensor's principal value of largest size. A coupling is the size of eQVzz/h, for the isotope's tabulated quadrupole moment Q (Stone, IAEA, INDC(NDS)-0833, 2021)."], "caution": "Some of these results are doubtful; see the notes after them.", "structure": {"cell": {"a": 4.234, "c": 7.34}, "sites": [["Sr", "1a", 0, 0, 0], ["Mg", "1b", 0, 0, 0.5], ["Cu", "2d", "1/3", "2/3", 0.3353], ["Ge", "2d", "1/3", "2/3", 0.7095]], "relaxed_in": "r²SCAN", "starting_structure": "a calculated one from the Alexandria database"}, "values": {"sites": {"Sr": {"Vzz_1e21_V_per_m2": -1.28, "asymmetry": 0.0, "isotope": "87Sr", "quadrupole_coupling_size_MHz": 9.43, "highest_NQR_line_MHz": 1.57}, "Mg": {"Vzz_1e21_V_per_m2": 0.49, "asymmetry": 0.0, "isotope": "25Mg", "quadrupole_coupling_size_MHz": 2.38, "highest_NQR_line_MHz": 0.713}, "Cu": {"Vzz_1e21_V_per_m2": 3.01, "asymmetry": 0.0, "Vzz_axis": "along c (towards a neighbouring Ge)", "isotope": "63Cu", "quadrupole_coupling_size_MHz": 16.0, "highest_NQR_line_MHz": 7.99}, "Ge": {"Vzz_1e21_V_per_m2": 7.97, "asymmetry": 0.0, "isotope": "73Ge", "quadrupole_coupling_size_MHz": 37.7, "highest_NQR_line_MHz": 6.29}}}, "ground_state": {"method": "r²SCAN", "program": "dft", "energy_above_hull_meV_per_atom": 46, "magnetic_order": "none"}, "notes_on_the_results": {"notes": ["By Löwdin's projections, Cu's d orbitals hold 9.73 electrons, and dxy + dx²−y² − (dxz + dyz)/2 − dz² is −0.02, with z along the axis of Vzz. These counts move charge from anions to cations, so they compare only between sites with like neighbours, and to about 0.03 electron. A positive imbalance makes Vzz more positive, but uneven p orbitals, which aren't counted, often outweigh it.", "At Sr, Mg and Ge, a coarser mesh of k-points may change the gradient by up to a quarter, or by 0.04 × 10²¹ V/m² where it is small."]}, "run_times": {"this_property": ["r²SCAN single point with electric field gradients (6 atoms, 3,993 k-points): 13 s on 16 vCPUs (AMD EPYC).", "r²SCAN single point with electric field gradients (6 atoms, 1,944 k-points): 25 s on 4 vCPUs (AMD EPYC).", "r²SCAN single point (6 atoms, 972 k-points): 22 s on 4 vCPUs (AMD EPYC).", "Together these used 6.6 vCPU-minutes."]}}